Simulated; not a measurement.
{"formula": "BiCuOSe", "space_group": "P4/nmm", "property": "the gap and the moments in a hybrid functional", "method": {"name": "a hybrid functional, starting from the crystal as relaxed in r²SCAN", "program": "dft", "settings": {"hybrid": "PBE0"}, "run_in": "PBE0", "as_run": ["The DFT code calculated the crystal as relaxed in r²SCAN, with no atom moved, in PBE0, which has 25% exact exchange at every range, with the rest of exchange and correlation from PBE."], "in_general": "Bands and any moments are made self-consistent in the hybrid from the ground state's magnetic order, with atoms held and without spin–orbit coupling. The less a crystal screens, the more exact exchange it needs. In our tests against 125 nonmagnetic solids' measured gaps, HSE06 was mostly nearer where PBE0 gave under 5 eV, which averaged 0.5 too wide. PBE0 was nearer above. Beyond 6.5 eV both fell short. The DFT code gives the levels and the moments, and our own scripts find the band edges among them.", "caveats": ["Spin–orbit coupling, which is left out, may narrow this gap. In our tests on 266 insulators with bismuth, pooled over methods from PBE and r²SCAN to hybrids and G₀W₀, it took 0.45 eV off the gap in the median, and up to 1.7."]}, "notes": ["The DFT code calculated the crystal as relaxed in r²SCAN, with no atom moved, in PBE0, which has 25% exact exchange at every range, with the rest of exchange and correlation from PBE."], "structure": {"origin_choice": 2, "cell": {"a": 3.916, "c": 9.035}, "sites": [["Bi", "2c", 0.25, 0.25, 0.3612], ["Cu", "2a", 0.75, 0.25, 0], ["O", "2b", 0.75, 0.25, 0.5], ["Se", "2c", 0.25, 0.25, 0.8276]], "relaxed_in": "r²SCAN", "starting_structure": "a calculated one from the Materials Project"}, "values": {"band_gap_by_PBE0_in_eV": 1.75}, "notes_on_the_results": {"notes": ["Band gap (PBE0): 1.75 eV, indirect, from a point near k = (0.19, 0.17, 0.01) to Γ. The least direct gap is 1.85 eV, at Z. Spin–orbit coupling, which is left out, may narrow this gap. In our tests on 266 insulators with bismuth, pooled over methods from PBE and r²SCAN to hybrids and G₀W₀, it took 0.45 eV off the gap in the median, and up to 1.7. r²SCAN's own gap is 0.56 eV, from a point near k = (0.19, 0.17, 0.01) to Z, and its least direct gap is 0.63 eV. Here k is in the reciprocal axes of the conventional cell."]}, "run_times": {"this_calculation": ["PBE0 single point (8 atoms, 147 k-points): 10 s on 16 vCPUs (AMD EPYC).", "PBE0 single point with band energies (8 atoms, 147 k-points, bands at 8 k-points): 32 s on 16 vCPUs (AMD EPYC).", "Together these used 11 vCPU-minutes."]}}